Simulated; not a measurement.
{"formula": "Sc6Rh5Ag", "space_group": "Immm", "property": "orbital make-up of the electronic states", "method": {"name": "r²SCAN, with Löwdin's projections of the states", "program": "our DFT code", "known_error": "In our tests on 61 crystals, our DFT code and VASP agreed within 0.05 eV on a centre and 1 point on a share nine times in ten, but another choice of orbitals often changes a share by 10 to 60% of itself, and typically moves a centre by 0.1 eV, or by 0.3 for an early metal's d and 0.7 for a metal's p."}, "notes": ["Our DFT code projects the states on free atoms' orbitals, made orthogonal by Löwdin's method, and our own script averages over energy, so counts and shares are approximate.", "A shell's centre is the mean energy of the middle 80% of its filled states, over all its element's atoms, and its marks are the means around their 10% and 90% points. Its count includes its share of the bonds, so a formally empty shell has one too.", "Energies are from the Fermi level, and states are counted down to −12 eV, or −17 for Sc 3d. A shell may have gaps between its marks, so its centre is a mean and needn't be a level. Weight in a distant band can pull a mark far out, and the centre too.", "Densities of states are of both spins, and are converged to about 5%, except beside narrow peaks and in dips. Those at the Fermi level are averaged over about 0.1 eV, so beside a steep edge they take in its tail.", "The rest of the states lies in shells that aren't named, such as most elements' outer s, or in no orbital, as between the atoms. Most metals' empty p shells aren't projected on, so their neighbours' counts and shares take in part of that weight.", "The d shell of Sc is wide enough to take in part of the neighbours' states, so its weight in the filled states and at the Fermi level can be too high."], "values": {"filled_shells": {"Sc 3d": {"electrons_per_atom": 1.8, "centre_eV": -2.54, "lower_mark_eV": -4.4, "upper_mark_eV": -0.5}, "Rh 4d": {"electrons_per_atom": 8.4, "centre_eV": -2.87, "lower_mark_eV": -4.0, "upper_mark_eV": -1.8}, "Ag 4d": {"electrons_per_atom": 9.7, "centre_eV": -5.86, "lower_mark_eV": -6.0, "upper_mark_eV": -5.0}}, "states_at_the_fermi_level_per_eV_per_atom": 0.5, "mean_states_per_eV_per_atom_in_ranges_from_the_fermi_level": {"−1.5 to 0 eV": 0.41, "−0.3 to 0 eV": 0.46, "0 to 0.3 eV": 0.54, "0 to 1.5 eV": 0.84}, "shares_at_the_fermi_level_percent": {"Sc 3d": 41, "Rh 4d": 29, "Ag 4d": 2, "the rest": 28}, "states_at_the_fermi_level_per_eV_per_atom_of_its_element": {"Sc 3d": 0.41, "Rh 4d": 0.35, "Ag 4d": 0.11}}, "structure": {"cell": {"a": 4.608, "b": 6.425, "c": 13.829}, "sites": [["Sc", "4g", 0, 0.2415, 0], ["Sc", "8l", 0, 0.2537, 0.3295], ["Rh", "2b", 0, 0.5, 0.5], ["Rh", "4i", 0, 0, 0.1658], ["Rh", "4j", 0.5, 0, 0.3338], ["Ag", "2c", 0.5, 0.5, 0]], "relaxed_in": "r²SCAN", "starting_structure": "a calculated one from the Alexandria database"}, "ground_state": {"method": "r²SCAN", "program": "our DFT code", "energy_above_hull_meV_per_atom": 26, "magnetic_order": "none"}, "notes_on_the_results": {"notes": ["Within 1.5 eV of the Fermi level the density of states, per eV and atom and averaged over about 0.1 eV, is highest (1.46) at the upper end of that range. Within 1.5 eV of the Fermi level it is lowest (0.33) at −0.65 eV."]}, "run_times": {"this_property": ["Our DFT code, r²SCAN single point with density of states (12 atoms, 8×8×8 k-mesh, 15×15×15 k-mesh for the density of states): 35 s on 16 vCPUs (AMD EPYC)."]}}